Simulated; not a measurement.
{"material": "amorphous SiO₂/largely crystalline HfO₂ with an oxide layer of 75% Sn and 25% Ce", "family": "dipole layers between amorphous silica and largely crystalline hafnia", "design": {"dopant": "Sn", "codopant": "Ce", "share": 25}, "added_cations_1e14_per_cm2": {"Ce": 1.81, "Sn": 5.44}, "method": "Learned potentials made this structure. NEP89 quenched the two films, and PET-MAD relaxed them, and then, with every mass set to 25 u, melted the middle of the stack at 5000 K, held it at 3200 K for 4.5 ps, cooled it to 1400 K in 9 ps and then to 100 K, and relaxed it. r²SCAN at 500 eV (PAW, Γ point, dipole correction) then relaxed it for up to 12 steps, towards 0.12 eV/Å. Atoms tagged 0 stayed where the potentials put them, and those tagged 2 moved as one body. The undoped stacks' and crystalline oxides' values were calculated beforehand in the DFT code, with the same PAW files. A threshold shift is the vacuum step of a blank, which is the same stack with a layer of HfO₂, less this stack's.", "check_against_measurements": "This method missed its check: for six elements, differences between mean shifts were 0.32 V off, where 0.25 was allowed and predicting no change gives 0.44. That supports a large change's direction, and not its size. The other quantities are unchecked. No measured shift was compared for Ce. No measured shift was compared for Sn.", "limits": "There is no silicon channel, gate metal or fixed charge, and the layer was put at the interface by hand. The potentials have no explicit long-range electrostatics. PET-MAD's energies favour large dipoles more than r²SCAN's do, so it probably exaggerates differences between layers. The slab's free faces can set its gap. The melt's height is fixed by an assumed volume for each oxide, which the added thickness mostly repeats.", "note": "This is one small glass. Its step scatters from glass to glass by 0.6 to 1.2 V, depending on the layer, so only the mean of many is a prediction. A state's shares are as the DFT code divides it among the atoms, and another division would give other shares.", "zero_of_the_shifts": "The blank only adds HfO₂ to HfO₂, which should shift nothing, yet its vacuum step lies 0.26 ± 0.05 V from that of the stack with no layer, for an unknown cause. So the zero of these shifts is unsure by about that much, and those from the blank were mostly more negative than the measured ones. This layer's mean shift is negative from the blank and positive from the stack with no layer, so the calculation doesn't show which way it moves a threshold.", "threshold_shift_of_all_cells_V": {"mean": -0.17, "standard_error": 0.061, "cells": 120, "mean_from_the_stack_with_no_layer": 0.108}, "left_out_of_the_mean_because": "the gap was under 0.2 eV", "r2SCAN": {"vacuum_step_hafnia_less_silica_eV": -0.507, "slab_gap_eV": 0.014, "highest_filled_state_shares": {"O": 0.87, "Si": 0.01, "Hf": 0.03, "Sn": 0.09, "Ce": 0.0}, "lowest_empty_state_shares": {"O": 0.57, "Si": 0.02, "Hf": 0.01, "Sn": 0.39, "Ce": 0.02}, "threshold_shift_V": -1.389, "largest_force_left_eV_per_angstrom": 0.215, "dopants": {"Ce": {"effective_coordination_number": 4.47, "oxygen_bond_angstrom": 2.223, "share_of_its_oxygens_on_Si": 0.43, "share_of_its_oxygens_on_Hf": 0.57}, "Sn": {"effective_coordination_number": 4.8, "oxygen_bond_angstrom": 2.02, "share_of_its_oxygens_on_Si": 0.48, "share_of_its_oxygens_on_Hf": 0.43}}, "Si_O_Si_bridges": 37, "oxygens_on_one_Si": 22, "O_O_bonds": 0}, "structure_from_the_learned_potentials": {"cell_angstrom": [10.5, 10.5, 30.0], "elements": "O O O O Si Si O Si Si Si Si O O Si O O O O Si O O O Si O O O Si Si O Si Si Si Si O O O O Si O O O Si O Si O O O O Si O O O O O O Si Si O Si O O O O O Si O O O O Si O O Hf O O O O O O O O O O O O O O Hf O Hf O Hf O O Hf O O O O O Hf Hf O Hf O O O O O Hf O Hf Hf Hf O Hf O Hf O Hf O O O O O O Hf Hf Hf O Hf O O O Hf Hf Hf O O O O Hf Hf O Sn O O O O O Ce Sn O O O O O O O Ce O O O Sn O Sn Sn Sn", "tags": "111001101011111101001001001001000101011101111011100000110100111010100101112111121122211222112212121121212222222112221212121211122212112121121112111111111111111111111111", "positions_angstrom": [[1.8, 3.433, 11.195], [3.072, 10.415, 15.087], [1.251, 3.556, 13.772], [1.158, 9.436, 7.549], [10.282, 9.322, 8.355], [2.346, 10.468, 16.534], [0.628, 9.632, 12.336], [3.871, 9.848, 6.863], [2.208, 2.839, 12.664], [7.702, 5.45, 6.814], [2.994, 0.786, 9.266], [4.535, 7.3, 11.324], [1.212, 9.358, 16.928], [7.302, 2.381, 19.855], [5.621, 8.931, 13.3], [9.284, 2.481, 13.808], [6.388, 6.367, 6.615], [9.782, 5.157, 14.667], [8.786, 3.986, 9.207], [4.925, 8.612, 6.693], [10.399, 4.096, 9.501], [4.45, 1.598, 9.184], [5.206, 7.167, 7.376], [3.24, 9.308, 12.502], [5.641, 7.363, 8.941], [8.546, 9.056, 5.775], [4.714, 8.818, 11.949], [4.771, 2.083, 7.671], [7.656, 3.997, 6.08], [1.465, 3.632, 9.623], [1.164, 9.407, 5.937], [3.706, 4.853, 8.271], [9.131, 0.048, 6.178], [4.714, 5.058, 9.567], [3.899, 6.18, 7.335], [7.96, 3.684, 10.538], [9.299, 10.493, 7.807], [7.378, 4.78, 11.631], [1.964, 1.255, 12.836], [6.788, 6.076, 10.867], [9.624, 7.906, 7.894], [9.763, 9.239, 11.543], [3.537, 3.317, 16.665], [5.404, 2.885, 13.096], [2.338, 0.182, 10.556], [0.422, 7.996, 5.529], [1.952, 2.135, 8.935], [1.652, 1.409, 16.863], [5.37, 6.429, 10.225], [3.931, 3.467, 7.439], [6.352, 2.299, 7.539], [4.395, 0.877, 6.628], [0.125, 0.099, 5.471], [2.744, 9.601, 5.678], [8.566, 10.319, 11.954], [10.277, 3.575, 14.486], [9.46, 7.758, 6.259], [8.605, 5.232, 12.505], [7.792, 2.586, 6.885], [8.871, 6.288, 6.038], [10.31, 3.322, 16.166], [6.21, 1.51, 12.635], [9.327, 7.738, 11.878], [8.246, 1.367, 5.896], [2.05, 10.326, 12.112], [8.867, 2.793, 8.096], [3.463, 10.088, 17.665], [2.251, 5.004, 8.97], [7.91, 5.144, 8.42], [3.776, 4.891, 17.077], [3.472, 9.816, 8.451], [10.226, 9.396, 9.955], [9.346, 1.572, 17.337], [9.138, 8.724, 14.462], [1.735, 9.408, 24.526], [6.774, 3.82, 19.207], [4.532, 1.835, 18.563], [1.013, 7.483, 18.894], [6.001, 2.124, 20.782], [6.978, 5.909, 24.529], [10.364, 2.099, 18.956], [3.555, 7.579, 18.971], [2.05, 7.657, 22.709], [9.793, 9.412, 24.476], [9.789, 5.917, 24.483], [5.856, 9.664, 19.966], [4.029, 4.62, 18.742], [5.83, 0.66, 24.097], [4.58, 4.167, 22.516], [8.422, 5.913, 23.007], [10.174, 7.015, 16.463], [4.963, 7.706, 20.32], [4.58, 0.66, 22.511], [7.306, 4.162, 22.713], [10.375, 4.003, 20.423], [7.304, 0.661, 22.713], [3.514, 5.847, 20.912], [4.536, 5.92, 24.474], [8.734, 5.83, 20.931], [0.767, 5.833, 20.73], [5.834, 4.161, 24.1], [4.419, 0.725, 20.314], [7.304, 7.662, 22.715], [4.936, 4.11, 20.46], [2.053, 0.66, 22.709], [9.832, 0.661, 22.523], [9.792, 2.411, 24.478], [6.979, 9.412, 24.529], [2.05, 4.164, 22.703], [3.168, 9.409, 22.993], [4.537, 9.412, 24.466], [0.164, 0.818, 20.499], [2.207, 9.117, 18.991], [0.587, 0.659, 24.104], [9.831, 4.164, 22.524], [5.83, 7.661, 24.101], [7.677, 5.624, 17.18], [0.588, 4.16, 24.104], [6.327, 7.454, 18.717], [0.585, 7.658, 24.107], [8.622, 9.358, 20.824], [1.734, 5.906, 24.527], [6.02, 5.878, 20.606], [1.735, 2.413, 24.52], [9.412, 4.677, 18.688], [3.489, 9.373, 20.817], [9.674, 8.878, 16.424], [3.17, 5.911, 22.996], [8.42, 9.411, 23.005], [4.537, 2.412, 24.465], [2.525, 2.411, 18.371], [6.978, 2.411, 24.524], [3.517, 2.56, 20.866], [6.231, 0.458, 15.44], [8.422, 2.411, 23.003], [10.147, 7.604, 20.446], [3.169, 2.413, 22.991], [0.801, 2.444, 21.304], [8.61, 2.546, 20.814], [9.832, 7.658, 22.523], [1.536, 3.989, 19.112], [2.255, 5.908, 19.25], [7.659, 9.265, 18.969], [4.579, 7.66, 22.513], [9.627, 5.197, 16.755], [2.152, 0.74, 19.569], [7.108, 6.648, 14.585], [2.437, 5.743, 17.15], [4.791, 8.044, 16.127], [8.808, 7.536, 18.986], [8.12, 0.686, 14.118], [6.813, 0.681, 10.709], [5.614, 3.021, 14.68], [6.103, 4.107, 12.329], [0.768, 9.351, 20.532], [7.812, 2.492, 16.372], [9.547, 0.428, 15.679], [7.651, 8.718, 16.895], [5.343, 9.78, 10.835], [5.791, 2.531, 16.677], [9.412, 10.153, 18.173], [7.54, 1.278, 18.69], [5.194, 5.313, 16.488], [4.861, 9.592, 15.004], [3.811, 3.024, 12.792], [8.775, 6.884, 13.622], [6.429, 7.014, 16.407], [7.618, 5.812, 19.24]]}, "structure_after_r2SCAN": {"cell_angstrom": [10.5, 10.5, 30.0], "elements": "O O O O Si Si O Si Si Si Si O O Si O O O O Si O O O Si O O O Si Si O Si Si Si Si O O O O Si O O O Si O Si O O O O Si O O O O O O Si Si O Si O O O O O Si O O O O Si O O Hf O O O O O O O O O O O O O O Hf O Hf O Hf O O Hf O O O O O Hf Hf O Hf O O O O O Hf O Hf Hf Hf O Hf O Hf O Hf O O O O O O Hf Hf Hf O Hf O O O Hf Hf Hf O O O O Hf Hf O Sn O O O O O Ce Sn O O O O O O O Ce O O O Sn O Sn Sn Sn", "tags": "111001101011111101001001001001000101011101111011100000110100111010100101112111121122211222112212121121212222222112221212121211122212112121121112111111111111111111111111", "positions_angstrom": [[2.022, 3.365, 11.14], [3.653, 10.356, 15.09], [1.576, 3.639, 13.702], [1.158, 9.436, 7.549], [10.282, 9.322, 8.355], [2.974, 10.406, 16.564], [0.54, 9.945, 12.342], [3.871, 9.848, 6.863], [2.488, 2.857, 12.622], [7.702, 5.45, 6.814], [2.986, 0.795, 9.234], [4.45, 7.193, 11.256], [2.045, 9.151, 17.0], [8.197, 2.205, 19.929], [5.578, 8.701, 13.21], [9.72, 2.385, 13.816], [6.388, 6.367, 6.615], [10.078, 5.084, 14.689], [8.786, 3.986, 9.207], [4.925, 8.612, 6.693], [10.414, 4.037, 9.558], [4.45, 1.598, 9.184], [5.206, 7.167, 7.376], [3.113, 9.184, 12.419], [5.641, 7.363, 8.941], [8.546, 9.056, 5.775], [4.587, 8.671, 11.934], [4.771, 2.083, 7.671], [7.656, 3.997, 6.08], [1.5, 3.608, 9.61], [1.164, 9.407, 5.937], [3.706, 4.853, 8.271], [9.131, 0.048, 6.178], [4.757, 5.011, 9.532], [3.899, 6.18, 7.335], [7.958, 3.679, 10.545], [9.299, 10.493, 7.807], [7.504, 4.79, 11.686], [2.276, 1.267, 12.871], [6.77, 6.029, 10.938], [9.624, 7.906, 7.894], [9.828, 9.254, 11.499], [4.342, 3.026, 16.862], [5.624, 2.838, 13.231], [2.339, 0.22, 10.546], [0.422, 7.996, 5.529], [1.945, 2.119, 8.879], [2.181, 1.283, 16.991], [5.389, 6.375, 10.2], [3.931, 3.467, 7.439], [6.352, 2.299, 7.539], [4.395, 0.877, 6.628], [0.125, 0.099, 5.471], [2.744, 9.601, 5.678], [8.503, 10.213, 11.871], [10.647, 3.541, 14.46], [9.46, 7.758, 6.259], [8.811, 5.255, 12.442], [7.792, 2.586, 6.885], [8.871, 6.288, 6.038], [10.87, 3.247, 16.11], [6.239, 1.434, 12.623], [9.503, 7.764, 11.914], [8.246, 1.367, 5.896], [2.078, 10.378, 12.097], [8.867, 2.793, 8.096], [4.189, 10.194, 17.634], [2.251, 5.004, 8.97], [7.91, 5.144, 8.42], [4.628, 4.626, 17.169], [3.472, 9.816, 8.451], [10.292, 9.401, 9.947], [10.392, 1.382, 17.336], [9.923, 8.425, 14.566], [2.677, 9.231, 24.608], [7.693, 3.647, 19.292], [5.438, 1.605, 18.708], [1.907, 7.297, 18.959], [6.923, 1.973, 20.905], [7.92, 5.732, 24.611], [11.14, 2.008, 19.045], [4.428, 7.444, 19.033], [2.992, 7.48, 22.791], [10.735, 9.236, 24.558], [10.731, 5.74, 24.566], [6.798, 9.475, 20.1], [4.978, 4.472, 18.813], [6.772, 0.483, 24.18], [5.522, 3.99, 22.598], [9.364, 5.736, 23.089], [11.169, 6.817, 16.54], [5.825, 7.513, 20.407], [5.522, 0.483, 22.593], [8.248, 3.985, 22.795], [11.229, 3.81, 20.483], [8.247, 0.484, 22.795], [4.453, 5.694, 20.967], [5.478, 5.743, 24.556], [9.672, 5.601, 20.994], [1.701, 5.628, 20.8], [6.776, 3.984, 24.183], [5.426, 0.524, 20.492], [8.246, 7.484, 22.798], [5.855, 3.948, 20.552], [2.995, 0.483, 22.791], [10.774, 0.484, 22.605], [10.734, 2.234, 24.56], [7.921, 9.234, 24.611], [2.992, 3.987, 22.785], [4.11, 9.232, 23.075], [5.479, 9.235, 24.548], [0.801, 0.467, 20.505], [3.061, 8.962, 19.043], [1.529, 0.482, 24.186], [10.773, 3.987, 22.606], [6.772, 7.484, 24.184], [8.475, 5.541, 17.243], [1.53, 3.983, 24.187], [7.152, 7.289, 18.755], [1.527, 7.481, 24.189], [9.604, 9.465, 20.859], [2.676, 5.729, 24.609], [6.946, 5.72, 20.689], [2.677, 2.236, 24.602], [10.31, 4.593, 18.736], [4.4, 9.228, 20.866], [10.529, 8.636, 16.499], [4.112, 5.734, 23.078], [9.362, 9.234, 23.087], [5.479, 2.235, 24.547], [3.351, 2.143, 18.582], [7.921, 2.234, 24.607], [4.4, 2.355, 20.895], [6.808, 0.138, 15.356], [9.364, 2.234, 23.086], [11.1, 7.344, 20.537], [4.111, 2.236, 23.073], [1.601, 2.165, 21.34], [9.497, 2.35, 20.899], [10.774, 7.481, 22.605], [2.462, 3.764, 19.283], [3.164, 5.728, 19.322], [8.56, 9.19, 19.063], [5.521, 7.483, 22.595], [10.392, 5.109, 16.814], [2.819, 0.508, 19.621], [7.529, 6.933, 14.684], [3.263, 5.447, 17.253], [5.445, 7.972, 16.38], [9.641, 7.434, 19.177], [8.878, 0.484, 14.443], [6.764, 0.42, 11.044], [5.968, 2.702, 14.789], [6.406, 4.079, 12.598], [1.666, 9.112, 20.622], [8.601, 1.79, 16.27], [10.541, 0.154, 15.666], [8.53, 8.64, 17.013], [5.26, 9.678, 10.826], [6.469, 2.033, 16.745], [10.393, 10.037, 18.291], [8.392, 1.072, 18.788], [5.957, 5.16, 16.481], [5.348, 9.328, 15.051], [4.065, 3.102, 12.858], [9.179, 6.782, 13.666], [7.099, 6.922, 16.622], [8.499, 5.666, 19.328]]}, "run_times": ["melt and quench of 2 cells with the learned potential PET-MAD, 64 runs (168 atoms): 2,030 to 7,468 s each on 4 vCPUs (AMD EPYC, Intel Xeon).", "r²SCAN relaxation, 128 runs (168 atoms): 374 to 7,427 s each on 16 vCPUs (AMD EPYC, Intel Xeon).", "HSE06 single point, 3 runs (168 atoms): 549 to 1,929 s each on 16 vCPUs (AMD EPYC, Intel Xeon)."]}